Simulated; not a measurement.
{"formula": "RbTi2(PO4)3", "space_group": "R-3c", "property": "relaxed structure and ground state", "method": {"name": "PBE", "program": "dft", "in_general": "The crystal is relaxed with density functional theory in a plane-wave PAW code, using PBE, a GGA functional, with spin. DFT starts from a learned potential's guess (PET-MAD or PET-OMat) where that lies near the starting structure, and from the starting structure too where the guess goes far. A few collinear magnetic orders are tried wherever a moment survives, and the relaxation keeps the starting symmetry unless such an order lowers it. All this is at 0 K, for perfectly ordered crystals, without zero-point energy, spin–orbit coupling, a Hubbard U or long-range dispersion forces."}, "structure": {"cell": {"a": 8.44, "c": 23.795}, "sites": [["Rb", "6b", 0, 0, 0], ["Ti", "12c", 0, 0, 0.1509], ["P", "18e", 0.2798, 0, 0.25], ["O", "36f", 0.0312, 0.2006, 0.8985], ["O", "36f", 0.0623, 0.2108, 0.199]], "relaxed_in": "PBE", "starting_structure": "a measured one from the Crystallography Open Database", "before_relaxation": {"space_group": "R-3c", "cell": {"a": 8.29, "c": 23.53}, "sites": [["Rb", "6b", 0, 0, 0], ["Ti", "12c", 0, 0, 0.1514], ["P", "18e", 0.2804, 0, 0.25], ["O", "36f", 0.0304, 0.2008, 0.8982], ["O", "36f", 0.0657, 0.2126, 0.1993]]}}, "values": {"volume_Å3_per_atom": 13.59, "density_g_per_cm3": 3.16, "formation_energy_eV_per_atom": -2.554, "band_gap_eV": 2.69, "least_direct_gap_eV": 2.71, "magnetic_order": "none"}, "measured": ["Measured at 295 K: a = 8.290 Å and c = 23.530 Å (Duhlev, Acta Crystallographica C, 1994; COD 2010095). The relaxed volume is 4.8% larger. In the measured cell, the relaxed fractional coordinates put every atom within 0.03 Å of its measured place."], "notes_on_the_results": {"notes": ["Relaxed RbTi₂(PO₄)₃: space group R-3c, 36 atoms in the primitive cell, 13.59 Å³ per atom, 3.16 g/cm³", "Neighbours: Rb has 12 O (6 at 2.88 and 6 at 3.44 Å) [6 more O at 4.07 Å]. Ti has 6 O (3 at 1.95 and 3 at 1.97 Å) [TiO₆ octahedron, angles 87 to 96°]. P has 4 O at 1.55 Å. O1 has 1 P at 1.55 Å, 1 Ti at 1.97 Å (P–O–Ti 159°) and 1 Rb at 2.88 Å. O2 has 1 P at 1.55 Å, 1 Ti at 1.95 Å (P–O–Ti 145°) and 1 Rb at 3.44 Å. The shortest Rb–Ti distance is 3.59 Å and Rb–P 3.65 Å.", "Formation energy: −2.554 eV per atom, from bcc Rb (space group Im-3m), hcp Ti (space group P6_3/mmc), black P (space group Cmce; measured enthalpies usually start from red P or else from white P, which lies higher) and O₂ molecules.", "Magnetism: no moments survive from a start with parallel spins.", "Band gap (PBE): 2.69 eV, indirect, from Γ to a point near k = (0, 0, 0.86). At their nearest, the two edges' k-points lie 0.23 Å⁻¹ apart. The least direct gap is 2.71 eV, at a point near k = (0, 0, 0.66). Here k is in the reciprocal axes of the conventional cell."]}, "run_times": {"this_calculation": ["The learned potential PET-MAD, first guess at the structure, which DFT may not use (36 atoms): 12 s on 4 vCPUs (Intel Xeon).", "PBE single point, 2 runs (36 atoms): 15 s (25 k-points, spin-polarised) and 30 s (108 k-points) on 4 vCPUs (AMD EPYC).", "PBE relaxation (36 atoms, 25 k-points, 7 steps): 7 s on 16 vCPUs (AMD EPYC).", "PBE single point with band energies, 2 runs (36 atoms, 25 k-points): 5 s (bands at 19 k-points) and 7 s (bands at 29 k-points) on 16 vCPUs (AMD EPYC).", "Together these used 8.9 vCPU-minutes."]}}